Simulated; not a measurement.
{"formula": "Y2Zr2GaSb", "space_group": "I4mm", "property": "Mössbauer parameters", "of": {"nucleus": "121Sb"}, "method": {"name": "r²SCAN", "program": "dft", "known_error": "In our tests its isomer shifts missed 16 measured ones by 0.5 mm/s on average, and its quadrupole couplings missed 83 measured ones of various elements, three of them Sb's, by 10% in the median."}, "notes": ["The parameters are for atoms at rest. Velocities are for the γ ray of 37.13 keV. The coupling is eQVzz, for the ground level's tabulated quadrupole moment Q of −543 mb (Stone, IAEA, INDC(NDS)-0833, 2021).", "The hyperfine field rests on the calculated magnetic order, leaves out its orbital and dipolar parts, and isn't given as a value. At Sb in Pd₂MnSb it was 15% too large (Phys. Rev. C 13, OSTI 7362589).", "The isomer shift is against InSb, from the density at the nucleus by a straight line that is fitted to the measured shifts of 16 sites. In our tests that line put InSb itself at +0.47 mm/s, and not at zero. How well it ranks similar crystals hasn't been tested.", "Spin–orbit coupling is left out, which can move the gradients at and beside Sb. In our tests it moved some heavy elements' by next to nothing, and Bi's in Bi₂Se₃ by over half.", "The gradients are those of the magnetic state, whose order, uneven filling of the orbitals or slight distortion can give a site a gradient or an asymmetry that the structure's symmetry forbids.", "The remaining notes are on the crystal's structure and ground state.", "r²SCAN can give a metal moments that are too large, or that the real one lacks, and can choose the wrong order."], "values": {"sites": {"Sb": {"isomer_shift_mm_per_s": 1.98, "quadrupole_coupling_mm_per_s": -0.7, "Vzz_1e21_V_per_m2": 1.6, "asymmetry": 0, "Vzz_axis": "along c (towards a neighbouring Y)", "contact_hyperfine_field_T": null}}}, "structure": {"cell": {"a": 4.281, "c": 16.306}, "sites": [["Y", "2a", 0, 0, 0], ["Y", "2a", 0, 0, 0.3536], ["Zr", "4b", 0, 0.5, 0.1676], ["Ga", "2a", 0, 0, 0.545], ["Sb", "2a", 0, 0, 0.804]], "relaxed_in": "r²SCAN", "starting_structure": "a calculated one from the Open Quantum Materials Database"}, "ground_state": {"method": "r²SCAN", "program": "dft", "energy_above_hull_meV_per_atom": 44, "magnetic_order": "ferromagnetic"}, "notes_on_the_results": {"notes": ["At Sb the calculation gives a contact hyperfine field of −4.7 T, counted as positive along the crystal's net spin moment.", "By Löwdin's projections, Sb's valence shell holds 1.48 s and 3.89 p electrons, of which the p orbital along the axis of Vzz holds 1.29 electrons, and the two across it 1.30 each on average. These counts move charge from anions to cations, so they compare only between sites with like neighbours, and to about 0.03 electron. In our tests an imbalance of under 0.2 electron followed the gradient poorly. In a few test crystals an s electron was worth about −19 mm/s of shift, and a p electron +1."]}, "run_times": {"this_property": ["r²SCAN single point with electric field gradients, 2 runs (6 atoms, spin-polarised): 49 s (1,600 k-points) and 74 s (2,700 k-points) on 16 vCPUs (AMD EPYC).", "r²SCAN single point (6 atoms, 576 k-points, spin-polarised): 92 s on 4 vCPUs (AMD EPYC).", "Together these used 39 vCPU-minutes."]}}